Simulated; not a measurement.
{"formula": "Mg2ZnF6", "space_group": "Pnnm", "property": "electric field gradients and quadrupole couplings", "method": {"name": "r²SCAN", "program": "dft", "known_error": "In our tests on 74 crystals, 83 quadrupole couplings of various elements lay typically 10% from the measured ones, and within 25% four times in five, though small ones can be far off."}, "notes": ["The gradients are for atoms at rest. Vzz is the tensor's principal value of largest size. A coupling is the size of eQVzz/h, for the isotope's tabulated quadrupole moment Q (Stone, IAEA, INDC(NDS)-0833, 2021). A site's number counts its element's sites in the structure's order.", "The remaining notes are on the crystal's structure and ground state.", "The gap of a halide in r²SCAN is typically 25 to 35% too narrow, by our tests."], "caution": "Some of these results are doubtful; see the notes after them.", "structure": {"cell": {"a": 4.604, "b": 5.205, "c": 8.642}, "sites": [["Mg", "4e", 0, 0, 0.1838], ["Zn", "2c", 0, 0.5, 0], ["F", "4g", 0.2016, 0.1639, 0], ["F", "8h", 0.2352, 0.6731, 0.1721]], "relaxed_in": "r²SCAN", "starting_structure": "a calculated one from the Alexandria database"}, "values": {"sites": {"Mg": {"Vzz_1e21_V_per_m2": 0.51, "asymmetry": 0.71, "isotope": "25Mg", "quadrupole_coupling_size_MHz": 2.47, "highest_NQR_line_MHz": 0.686}, "Zn": {"Vzz_1e21_V_per_m2": -3.26, "asymmetry": 0.71, "Vzz_axis": "at 17° to its shortest bond (to F)", "isotope": "67Zn", "quadrupole_coupling_size_MHz": 9.62, "highest_NQR_line_MHz": 2.67}, "F1": {"Vzz_1e21_V_per_m2": -4.2, "asymmetry": 0.89}, "F2": {"Vzz_1e21_V_per_m2": -6.07, "asymmetry": 0.34}}}, "ground_state": {"method": "r²SCAN", "program": "dft", "energy_above_hull_meV_per_atom": 45, "magnetic_order": "none"}, "notes_on_the_results": {"notes": ["Where the asymmetry is near 1, Vzz's sign and axis say little."]}, "run_times": {"this_property": ["r²SCAN single point with electric field gradients (18 atoms, 180 k-points): 18 s on 4 vCPUs (AMD EPYC)."]}}